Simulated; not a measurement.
{"formula": "GaTi4S8", "space_group": "F-43m", "property": "magnetic ground state among collinear orders", "method": {"name": "r²SCAN", "program": "dft", "known_error": "On metals with no moment on V to Ni or in an f shell in our tests, it told rightly whether a magnet has a net moment or is an antiferromagnet in 4 of 7, gave moments to 7 of 18 that have no magnetic order, and made weak magnets' moments several times too large."}, "notes": ["The moments are spins alone, and a site's is that within a sphere whose radius is about 0.4 of its atom's shortest bond.", "Without a U, r²SCAN can turn an insulating sulfide or selenide with moments into a metal, as r²SCAN did GaV₄S₈ in our tests, though most such metals had no gap in HSE06 either.", "r²SCAN can give a metal moments that are too large, or that the real one lacks, and can choose the wrong order."], "caution": "Some of these results are doubtful; see the notes after them.", "values": {"magnetic_order": "antiferromagnetic", "kind_of_order_is_decided_in_this_method": true, "net_moment_μB_per_formula_unit": 0.0, "site_moments_μB": {"Ti": [0.47, -0.47]}, "list_of_orders": [{"order": "the ground state's order (spins opposed in none of the Ti–Ti pairs at 3.19 Å, 2/3 at 3.88 Å and 2/3 at 6.13 Å)", "energy_meV_per_magnetic_atom": -14.2}, {"order": "parallel spins", "energy_meV_per_magnetic_atom": 0}, {"order": "spins opposed in 2/3 of the Ti–Ti pairs at 3.19 Å, 2/3 at 3.88 Å and 2/3 at 6.13 Å (0.3 μB on Ti)", "energy_meV_per_magnetic_atom": 26}, {"order": "spins opposed in 2/3 of the Ti–Ti pairs at 3.19 Å, 2/3 at 3.88 Å and 1/3 at 6.13 Å (0.3 μB on Ti)", "energy_meV_per_magnetic_atom": 28}]}, "structure": {"cell": {"a": 9.998}, "sites": [["Ga", "4a", 0, 0, 0], ["Ti", "16e", 0.3873, 0.3873, 0.3873], ["S", "16e", 0.1324, 0.1324, 0.1324], ["S", "16e", 0.6241, 0.6241, 0.6241]], "relaxed_in": "r²SCAN", "starting_structure": "a calculated one from the Materials Project"}, "ground_state": {"method": "r²SCAN", "program": "dft", "energy_above_hull_meV_per_atom": 0}, "notes_on_the_results": {"notes": ["By their coarse meshes of k-points, the list's energies can be several meV off.", "Spins are parallel out to 3.19 Å, and opposed in 2/3 of the Ti–Ti pairs at 3.88 Å. The spins form (100) layers 2.2 to 2.7 Å apart, two up and two down.", "This is the lowest state found from seven collinear starts. The list's distances and energies, per Ti, are from rougher runs with fewer k-points, on the structure relaxed from parallel spins. With the full k-points, and relaxed only where that promised a gain, this state lies 13.5 meV per Ti below parallel spins. Relaxing this order promised next to no gain, so its structure is the one to which the parallel start relaxed. The list leaves out further states, from +29 up."]}}